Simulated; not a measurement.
{"formula": "SiC", "space_group": "F-43m", "property": "a dopant's or impurity's charge states, levels and formation energy", "of": {"defect": "K on Si's site"}, "series": ["Guests on Si's site in SiC (F-43m)", "K on Si's site in different crystals"], "results": {"r²SCAN": {"method": {"name": "r²SCAN supercell at one k-point, searched from several starting structures in PBEsol, corrected for its size, and set against HSE06's band edges, with the energies of the states that are stable or nearly so from a larger supercell of 144 atoms", "program": "VASP 6.6.1 for the supercells and the alignment of the band edges, and our DFT code for the host's permittivities, gap in HSE06 and competing phases, with our own scripts for the search, the relaxations and the size correction", "known_error": "As it's run here, against 16 measured levels of s and p elements on a site (12 in Si or Ge), this method was 0.09 eV off on average, or 7% of the gap (34% at worst), where guessing mid-gap is 31% off. That passed our mark. It gave no value for 2 more. The tests of the method as it's run here weren't blind: the calculation, and our rules for which values count, were refined after results on those cases had been seen, though nothing was fitted to them. Formation energies were checked only for 8 interstitial 3d metals in Si, and were 0.43 eV (16%) from measured ones on average, and mostly too low.", "formation_energies": "They are VASP's, all raised by 0.10 eV, which is our DFT code's difference from it on single points at a charge of +1, each with its own elements. That is because VASP's PAW files here are lighter."}, "values": {"host_band_gap_in_HSE06_eV": 2.23, "stable_charges": [1, 0, -1], "transition_levels": [{"charges": "+1/0", "above_valence_band_eV": 1.5, "below_conduction_band_eV": 0.73}, {"charges": "0/-1", "above_valence_band_eV": 2.04, "below_conduction_band_eV": 0.19}], "formation_energy_with_fermi_level_at_valence_band_top_eV": {"+2": 8.25, "+1": 7.7, "0": 9.2, "-1": 11.24, "-2": 13.84}, "formation_energy_with_fermi_level_in_mid_gap_eV": 8.81, "growth_for_these_energies": {"favours_the_defect": "most", "chemical_potentials_from_elements_at_0_K_eV": {"K": 0.0, "Si": -0.53}, "in_equilibrium_with": ["elemental K", "solid KC₈ from the Materials Project"]}, "unpaired_electrons": {"+1": null, "0": 3, "-1": 2}, "capture_of_a_carrier": {"charge_before": 0, "captures": "hole", "zero_phonon_line_eV": 1.5, "relaxation_energy_eV": 0.19, "mean_phonon_energy_meV": 85, "huang_rhys_factor": 2.2, "classical_barrier_to_nonradiative_capture_eV": 2.33, "emission_peak_if_radiative_eV": 1.31, "emission_width_at_300_K_eV": 0.31}}, "bader_charges": {"method": "Bader's partition of r²SCAN's density in our DFT code, on VASP's structures and spins, in units of e. They are usually much smaller than formal charges.", "by_the_cell's_charge": {"+1": {"guest": 0.71, "atom_that_it_replaces": 2.89, "nearest_neighbours": [{"element": "C", "count": 4, "mean_charge": -2.3, "in_the_perfect_crystal": -2.89}]}, "0": {"guest": 0.68, "atom_that_it_replaces": 2.89, "nearest_neighbours": [{"element": "C", "count": 4, "mean_charge": -2.43, "in_the_perfect_crystal": -2.89}]}, "−1": {"guest": 0.66, "atom_that_it_replaces": 2.89, "nearest_neighbours": [{"element": "C", "count": 4, "mean_charge": -2.56, "in_the_perfect_crystal": -2.89}]}}}, "second_code": {"method": "Our DFT code repeated the stable states in r²SCAN as single points on VASP's structures and spins, with its own PAW files and its own energies of the elements. It then searched each for a lower electronic state, with the spin free and the atoms held. The structures, the band edges, any change in a larger supercell and any hydrogen-like estimate are taken from the first calculation, so those aren't checked.", "levels_above_valence_band": {"(+1/0)": {"VASP_eV": 1.5, "dft_eV": 1.46, "difference_as_percent_of_the_gap": -1.8}, "(0/−1)": {"VASP_eV": 2.04, "dft_eV": 2.03, "difference_as_percent_of_the_gap": -0.4}}, "formation_energy_from_the_elements_in_mid_gap": {"VASP_eV": 9.24, "dft_eV": 9.35, "difference_as_percent": 1.1}, "search_by_charge": {"+1": "It found no state more than 0.05 eV lower.", "0": "It found no state more than 0.05 eV lower.", "−1": "It found no state more than 0.05 eV lower."}}}, "HSE06": {"method": {"name": "HSE06 supercell at one k-point, with the atoms relaxed from where r²SCAN left them after a search in PBEsol, and corrected for its size, with r²SCAN's changes of energy in a larger supercell of 144 atoms", "program": "Our DFT code, after the semilocal runs in VASP 6.6.1, with our own scripts for the search, the relaxations and the size correction", "known_error": "As it's run here, against 18 measured levels of s and p elements on a site (13 in Si or Ge), this method was 0.08 eV off on average, or 9% of the gap (36% at worst), and mostly too high, where guessing mid-gap is 32% off. That passed our mark. The tests of the method as it's run here weren't blind: the calculation, and our rules for which values count, were refined after results on those cases had been seen, though nothing was fitted to them."}, "values": {"host_band_gap_eV": 2.23, "stable_charges": [1, 0, -1], "transition_levels": [{"charges": "+1/0", "above_valence_band_eV": 1.38, "below_conduction_band_eV": 0.85}, {"charges": "0/-1", "above_valence_band_eV": 1.83, "below_conduction_band_eV": 0.4}], "capture_of_a_carrier": {"charge_before": 0, "captures": "hole", "zero_phonon_line_eV": 1.38, "relaxation_energy_eV": 0.17, "mean_phonon_energy_meV": null, "huang_rhys_factor": null, "classical_barrier_to_nonradiative_capture_eV": null, "emission_peak_if_radiative_eV": 1.21, "emission_width_at_300_K_eV": 0.22}}}, "DD-RSH-CAM": {"method": {"name": "DD-RSH-CAM supercell at one k-point, with the atoms relaxed from where r²SCAN left them after a search in PBEsol, and corrected for its size, with r²SCAN's changes of energy in a larger supercell of 144 atoms", "program": "Our DFT code, after the semilocal runs in VASP 6.6.1, with our own scripts for the search, the relaxations and the size correction", "known_error": "As it's run here, against 16 measured levels of s and p elements on a site (13 in Si or Ge), this method was 0.10 eV off on average, or 10% of the gap (42% at worst), and mostly too high, where guessing mid-gap is 31% off. That passed our mark. It gave no value for 2 more. The tests of the method as it's run here weren't blind: the calculation, and our rules for which values count, were refined after results on those cases had been seen, though nothing was fitted to them."}, "values": {"host_band_gap_eV": 2.44, "stable_charges": [1, 0, -1], "transition_levels": [{"charges": "+1/0", "above_valence_band_eV": 1.54, "below_conduction_band_eV": 0.91}, {"charges": "0/-1", "above_valence_band_eV": 2.04, "below_conduction_band_eV": 0.4}], "capture_of_a_carrier": {"charge_before": 0, "captures": "hole", "zero_phonon_line_eV": 1.54, "relaxation_energy_eV": 0.16, "mean_phonon_energy_meV": null, "huang_rhys_factor": null, "classical_barrier_to_nonradiative_capture_eV": null, "emission_peak_if_radiative_eV": 1.37, "emission_width_at_300_K_eV": 0.22}}}}, "agreement": "The functionals r²SCAN, HSE06 and DD-RSH-CAM agree that this defect can turn positive (a donor level) or negative (an acceptor level), and that it is stable at a charge of +1, 0 and −1. A level counts here however deep it is, and needn't dope the crystal. Of the levels that can be compared, (0/−1) differs most: r²SCAN, HSE06 and DD-RSH-CAM put it 91%, 82% and 84% of the way up their gaps, and differ by 9% of the gap. These results aren't independent: the hybrids start from r²SCAN's structures and spins, or from each other's, and try no other charge, and r²SCAN takes HSE06's band edges.", "formation_energy_from_the_elements_in_mid_gap": {"about": "The guest comes from its element at 0 K, and any atom that it replaces returns to its own, so no compound limits their chemical potentials. The Fermi level is in the middle of HSE06's gap, and each method has its own lowest charge there. The elements have r²SCAN's structures and magnetic orders in each method, but for weak moments and moves worth under 0.05 eV, and any change that r²SCAN found in a larger supercell is added in each. Unless it's noted otherwise, the r²SCAN and rev-vdW-DF2 values are VASP's, shifted by our DFT code's difference from it on single points in r²SCAN. The HSE06 value comes from the same code and supercells as its levels, with no dispersion forces. The rev-vdW-DF2 value comes from single points in VASP on r²SCAN's structures and spins, at each charge within 0.5 eV of the lowest in r²SCAN. HSE06's and rev-vdW-DF2's formation energies haven't been checked against measurements. The charge in mid-gap is +1 in r²SCAN, +1 in HSE06, 0 in rev-vdW-DF2.", "r²SCAN": {"program": "VASP, shifted towards our DFT code", "charge": 1, "energy_eV": 9.35}, "HSE06": {"program": "our DFT code", "charge": 1, "energy_eV": 10.08, "by_charge_with_fermi_level_at_valence_band_top_eV": {"+1": 8.97, "0": 10.35, "−1": 12.17}}, "rev-vdW-DF2": {"program": "VASP, shifted towards our DFT code", "charge": 0, "energy_eV": 9.71}, "agreement": {"on_the_sign": "they agree", "spread_eV": 0.73, "spread_as_percent_of_the_mean_size": 8}}, "explaining_quantities": {"about": "These are for the first supercell, and the charges that came out stable, except those whose energy is only an estimate. Each functional relaxes from the last one's structure, and stops once it's predicted to gain under 8 meV more (16 in r²SCAN, after its first step), so distances may be a few hundredths of an Å off its own minimum, or still the last one's. One k-point can split bonds that should be equal, by as much as 6% for a soft centre in a narrow gap, and so a splitting of that size doesn't show a real distortion. A guest's move off its site may be false too. Orbitals are Kohn–Sham ones at the supercell's one k-point, which misses the band edges, and count from that functional's own valence-band top with no correction for the cell's charge, so they aren't transition levels. The nearest atoms needn't all be bonded.", "host_band_edges_on_r²SCAN's_structure_with_the_mean_potentials_aligned": {"r²SCAN": {"valence_band_top_eV": 0.0, "conduction_band_bottom_eV": 1.72}, "HSE06": {"valence_band_top_eV": -0.49, "conduction_band_bottom_eV": 1.74}}, "host_static_permittivity_in_r²SCAN_principal_values": [9.9, 9.9, 9.9], "r²SCAN": {"moments_and_shares": "within VASP's atomic spheres", "nearest_atoms_of_the_replaced_atom_Å": {"C": [1.89, 1.89, 1.89, 1.89]}, "by_charge": {"+1": {"is_settled": false, "nearest_atoms_Å": {"C": [2.32, 2.34, 2.34, 2.34]}, "guest_off_its_site_Å": 0.04, "largest_move_of_a_host_atom_Å": 0.47, "the_cell's_moment_μB": 2, "moment_on_the_guest_μB": 0.19, "highest_filled_orbital": {"eV": -0.08, "percent_on_the_guest": 8}, "lowest_empty_orbital": {"eV": 1.39, "percent_on_the_guest": 29}}, "0": {"no_atom_moved_in_this_functional": true, "nearest_atoms_Å": {"C": [2.32, 2.32, 2.33, 2.33]}, "guest_off_its_site_Å": 0.02, "largest_move_of_a_host_atom_Å": 0.45, "the_cell's_moment_μB": 3, "moment_on_the_guest_μB": 0.24, "highest_filled_orbital": {"eV": 1.07, "percent_on_the_guest": 31}, "lowest_empty_orbital": {"eV": 1.7, "percent_on_the_guest": 17}}, "-1": {"nearest_atoms_Å": {"C": [2.28, 2.29, 2.34, 2.37]}, "guest_off_its_site_Å": 0.22, "largest_move_of_a_host_atom_Å": 0.51, "the_cell's_moment_μB": 2, "moment_on_the_guest_μB": 0.19, "highest_filled_orbital": {"eV": 1.22, "percent_on_the_guest": 16}, "lowest_empty_orbital": {"eV": 1.88, "percent_on_the_guest": 23}}}}, "HSE06": {"moments_and_shares": "Hirshfeld's and Voronoi's, in our DFT code", "nearest_atoms_of_the_replaced_atom_Å": {"C": [1.89, 1.89, 1.89, 1.89]}, "by_charge": {"+1": {"nearest_atoms_Å": {"C": [2.33, 2.34, 2.35, 2.35]}, "guest_off_its_site_Å": 0.04, "largest_move_of_a_host_atom_Å": 0.48, "the_cell's_moment_μB": 2, "moment_on_the_guest_μB": 0.16, "highest_filled_orbital": {"eV": -0.11, "percent_on_the_guest": 4}, "lowest_empty_orbital": {"eV": 1.96, "percent_on_the_guest": 8}}, "0": {"nearest_atoms_Å": {"C": [2.32, 2.33, 2.33, 2.33]}, "guest_off_its_site_Å": 0.02, "largest_move_of_a_host_atom_Å": 0.45, "the_cell's_moment_μB": 3, "moment_on_the_guest_μB": 0.25, "highest_filled_orbital": {"eV": 1.28, "percent_on_the_guest": 8}, "lowest_empty_orbital": {"eV": 2.24, "percent_on_the_guest": 7}}, "-1": {"nearest_atoms_Å": {"C": [2.28, 2.28, 2.36, 2.38]}, "guest_off_its_site_Å": 0.24, "largest_move_of_a_host_atom_Å": 0.53, "the_cell's_moment_μB": 2, "moment_on_the_guest_μB": 0.17, "highest_filled_orbital": {"eV": 1.19, "percent_on_the_guest": 6}, "lowest_empty_orbital": {"eV": 2.5, "percent_on_the_guest": 7}}}}, "DD-RSH-CAM": {"moments_and_shares": "Hirshfeld's and Voronoi's, in our DFT code", "nearest_atoms_of_the_replaced_atom_Å": {"C": [1.89, 1.89, 1.89, 1.89]}, "by_charge": {"+1": {"nearest_atoms_Å": {"C": [2.33, 2.34, 2.34, 2.35]}, "guest_off_its_site_Å": 0.04, "largest_move_of_a_host_atom_Å": 0.48, "the_cell's_moment_μB": 2, "moment_on_the_guest_μB": 0.16, "highest_filled_orbital": {"eV": -0.13, "percent_on_the_guest": 3}, "lowest_empty_orbital": {"eV": 2.28, "percent_on_the_guest": 8}}, "0": {"nearest_atoms_Å": {"C": [2.32, 2.33, 2.33, 2.33]}, "guest_off_its_site_Å": 0.02, "largest_move_of_a_host_atom_Å": 0.45, "the_cell's_moment_μB": 3, "moment_on_the_guest_μB": 0.25, "highest_filled_orbital": {"eV": 1.29, "percent_on_the_guest": 8}, "lowest_empty_orbital": {"eV": 2.6, "percent_on_the_guest": 7}}, "-1": {"nearest_atoms_Å": {"C": [2.28, 2.28, 2.36, 2.38]}, "guest_off_its_site_Å": 0.24, "largest_move_of_a_host_atom_Å": 0.53, "the_cell's_moment_μB": 2, "moment_on_the_guest_μB": 0.17, "highest_filled_orbital": {"eV": 1.22, "percent_on_the_guest": 6}, "lowest_empty_orbital": {"eV": 2.84, "percent_on_the_guest": 7}}}}}, "structure": {"host": {"relaxed_in": "r²SCAN", "relaxed_by": "our DFT code", "cell": {"a": 4.357}, "sites": [["Si", "4a", 0, 0, 0], ["C", "4c", 0.25, 0.25, 0.25]], "starting_structure": "a measured one from the Crystallography Open Database"}, "defect_in_r²SCAN": {"supercell_vectors_Å": [[0.0, -4.357, 8.713], [8.713, 0.0, 4.357], [-4.357, 8.713, 0.0]], "the_16_nearest_atoms_from_the_guest_by_charge_Å": {"+1, not settled": [["C", -1.34, 1.34, -1.35], ["C", -1.31, -1.37, 1.37], ["C", 1.38, 1.32, 1.36], ["C", 1.37, -1.37, -1.32], ["Si", -2.21, 2.23, 0.02], ["Si", -2.22, -0.02, -2.22], ["Si", 0.03, 2.22, -2.23], ["Si", -2.2, -0.02, 2.25], ["Si", -2.21, -2.25, 0.03], ["Si", 0.03, 2.22, 2.25], ["Si", 0.02, -2.26, -2.21], ["Si", 2.26, 2.21, 0.01], ["Si", 2.25, -0.03, -2.22], ["Si", 0.03, -2.26, 2.26], ["Si", 2.27, -0.03, 2.25], ["Si", 2.26, -2.26, 0.03]], "0": [["C", -1.33, 1.34, -1.35], ["C", -1.31, -1.35, 1.36], ["C", 1.36, 1.32, 1.34], ["C", 1.36, -1.35, -1.32], ["Si", -2.2, -0.01, 2.23], ["Si", -2.2, 2.23, 0.0], ["Si", -2.21, -2.22, 0.02], ["Si", -2.21, 0.0, -2.22], ["Si", 0.02, -2.23, -2.21], ["Si", 0.03, 2.22, 2.22], ["Si", 0.01, 2.22, -2.23], ["Si", 2.23, -0.02, -2.22], ["Si", 2.25, 2.21, 0.0], ["Si", 0.02, -2.23, 2.24], ["Si", 2.24, -2.24, 0.0], ["Si", 2.25, -0.01, 2.23]], "-1": [["C", 1.43, -1.18, -1.34], ["C", -1.34, -1.17, 1.44], ["C", -1.26, 1.52, -1.26], ["C", 1.32, 1.48, 1.31], ["Si", 0.05, -2.03, -2.2], ["Si", -2.21, -2.02, 0.06], ["Si", 2.29, -2.03, 0.04], ["Si", 0.04, -2.02, 2.3], ["Si", -2.17, 0.26, -2.16], ["Si", 2.27, 0.2, -2.2], ["Si", -2.19, 0.22, 2.28], ["Si", 2.24, 0.26, 2.23], ["Si", 0.01, 2.41, -2.16], ["Si", -2.15, 2.42, 0.0], ["Si", 2.22, 2.4, 0.08], ["Si", 0.09, 2.41, 2.22]]}}}, "notes": {"on all the methods": ["Charges from +3 to −3 were calculated, in a supercell of 72 atoms whose images lie 9.7 Å apart. There, at one mean-value k-point, away from Γ, VASP relaxed 50 defect structures with PBEsol, and then, with r²SCAN, the best at each charge that the defect held. A relaxation stops, often at its first step in the second functional, once it is predicted to gain under 4 meV more in the first or 8 meV in the second (16 after its first step), and that gain is counted. One that runs out of steps may have up to 50 meV left. The size correction (after Kumagai and Oba) uses a static permittivity of 9.9. Of the structures in PBEsol, 24 began from random distortions, at charges of +1, 0, −1 and −2. Where PBEsol left other forms near the best there, the lowest few were relaxed in r²SCAN too. That stage found no clearly lower state that is counted.", "Only the nearest neighbours are listed, so longer bonds may be left out.", "Every value leaves out spin–orbit coupling, which in r²SCAN hardly changes the host's gap.", "The host was relaxed with its symmetry kept. On a coarser k-mesh that both codes took, VASP's gap with the supercell's PAW files differs from our DFT code's in HSE06 by +0.004 eV (+0.2%), and in DD-RSH-CAM by +0.025 eV (+1.0%).", "DD-RSH-CAM's share of exact exchange comes from the electronic permittivity in r²SCAN, and wasn't made self-consistent. Fitted to the screening in the random-phase approximation on r²SCAN's bands, its inverse range is 1.45 Å⁻¹.", "The search can still miss a lower structure. In 91 settled defects of a random sample, twelve further random starting structures at each charge that they held lowered the least energy at some Fermi level by over 0.1 eV in 11, in r²SCAN's first supercell. The median of those falls was 0.4 eV (17% of the gap), and the largest 1.9 eV. Counting unstable charges too, 27 of 424 states fell by over 0.1 eV. This record's values include no such further random structures.", "To scale any error here, 0.1 eV is 4.5% of this crystal's gap in HSE06. The tests and other runs of ours that the methods' notes cite mostly used earlier builds of the programs."], "on r²SCAN": ["Aligned by the mean electrostatic potential, HSE06's valence-band top lies 0.49 eV below r²SCAN's, and its conduction-band bottom 0.01 eV above r²SCAN's, whose gap is 1.72 eV with the supercell's settings. Unless it is said below, a deep level stays put while those edges move, so its depth changes by that edge's shift.", "With r²SCAN, VASP also relaxed the states that are stable or nearly so in a larger supercell, of 144 atoms whose images lie 12.7 Å apart, and corrected them likewise. That changed their energies by 0.00 eV at +1, +0.01 eV at 0 and +0.02 eV at −1. The results include those changes, while the structures and the relaxation that follows a capture are the first cell's. Any other charge takes the change of the nearest one that was repeated. Counting from the valence-band top, the first cell alone gave (+1/0) at 1.49 eV; (0/−1) at 2.03 eV.", "At a charge of −1, with two unpaired electrons and 71% of the atoms' spin on two C and one K, it has 4 C at 2.28 to 2.37 Å, where Si had 4 C at 1.89 Å. At a charge of 0, with three unpaired electrons and 74% of the atoms' spin on four C and one K, it has 4 C at 2.32 Å, where Si had 4 C at 1.89 Å. At a charge of +1, with two unpaired electrons and 73% of the atoms' spin on four C and one K, it has 4 C at 2.34 Å, where Si had 4 C at 1.89 Å.", "At a charge of 0 the defect can capture a hole from the valence-band top, which frees 1.50 eV. The atoms then move, by 0.4 amu^½ Å in mass-weighted distance, and give 0.19 eV to phonons, so the emission peaks at 1.31 eV. Of that relaxation, 0.10 eV is the correction for the cell's size, mostly for the ions' polarisation beyond it. The motion and its forces are only those within the cell. By the forces that set off that motion, the phonons' mean energy is 85 meV, and so the Huang–Rhys factor is 2.2. That makes the band 0.30 eV wide at half its height in the cold, and 0.31 eV at 300 K. The two states' parabolas cross 2.3 eV up, which is the classical barrier to capture without light. Any error in HSE06's gap passes into these energies. Stiff modes rule the phonons' mean energy, so the Huang–Rhys factor is a lower bound. In our tests of an earlier version of this method in GaN, emission peaks were 0.15 to 0.9 eV too low, or 4 to 26% of its gap.", "The spin isn't settled, since in the first supercell, with four unpaired electrons the charge of +1 lies only about 0.05 eV higher than with two.", "With the Fermi level at the valence-band top, the formation energy is 9.16 eV at a charge of +3 and 17.05 eV at −3. By these runs those charges are never stable, and in a larger cell the defect may not keep them.", "The supercell's shape and volume were held, and the strain around this K reaches its images, so the formation energies may be too high or too low.", "At a charge of +2, where it isn't stable, the last carriers may be the band's own, which only so small a cell holds near the defect.", "The chemical potentials rest on energies at 0 K in r²SCAN, by our DFT code, of the elements, the host and any competing phases, each relaxed within its symmetry and searched for lower magnetic states in small cells. Those phases were picked from lists of known and predicted crystals by earlier calculations and learned potentials' estimates, so one may have been missed. Unmeasured cells that seem to be only the host with a little of the guest weren't counted."], "on HSE06": ["Our DFT code then relaxed the perfect cell and eight of the defect's structures in HSE06, on the same lattice. The perfect cell's atoms hardly moved. The valence-band top is the perfect cell's highest level, moved by HSE06's step from its k-point to the true top, and the gap of 2.2 eV is HSE06's by our DFT code.", "At each structure's end our DFT code searched for a lower electronic state, with the net spin free. The atoms were held in that search, so it can miss a state that is lower only once they have moved. For the states that count it found none more than 0.03 eV lower.", "With r²SCAN, VASP also relaxed the states that are stable or nearly so in a larger supercell, of 144 atoms whose images lie 12.7 Å apart, and corrected them likewise. That changed their energies by 0.00 eV at +1, +0.01 eV at 0 and +0.02 eV at −1. HSE06 wasn't run in that cell, and its energies at those charges are given the same changes. Any other charge takes the change of the nearest one that was repeated.", "As the Fermi level rises through the gap, the defect's charge goes from +1 to 0, then −1. (+1/0) lies 1.38 eV above the valence-band top and 0.85 eV below the conduction-band bottom. (0/−1) lies 1.83 eV above the valence-band top and 0.40 eV below the conduction-band bottom.", "Counting from the valence-band top, the study from r²SCAN's energies, in the same gap, has (+1/0) at 1.50 eV; (0/−1) at 2.04 eV.", "At a charge of −1, with two unpaired electrons and 54% of the atoms' spin on two C, it has 4 C at 2.28 to 2.38 Å, where Si had 4 C at 1.89 Å. At a charge of 0, with three unpaired electrons and 66% of the atoms' spin on four C and one K, it has 4 C at 2.33 Å, where Si had 4 C at 1.89 Å. At a charge of +1, with two unpaired electrons and 61% of the atoms' spin on four C, it has 4 C at 2.34 Å, where Si had 4 C at 1.89 Å.", "The defect's own relaxation in HSE06 gained 0.14 eV at +3, 0.07 eV at +2, 0.00 eV at +1, 0.01 eV at 0, 0.01 eV at −1, 0.01 eV at −2 and 0.00 eV at −3.", "At a charge of 0 the defect can capture a hole from the valence-band top, which frees 1.38 eV. The atoms then move, by 0.4 amu^½ Å in mass-weighted distance, and give 0.17 eV to phonons, so the emission peaks at 1.21 eV. Of that relaxation, 0.10 eV is the correction for the cell's size, mostly for the ions' polarisation beyond it. The motion and its forces are only those within the cell. They relax too little within the cell for the phonons' energy to be told from noise, but by a classical estimate the band is 0.22 eV wide at half its height at 300 K. As it came, that energy is 85 meV, for a Huang–Rhys factor of 2.0, which is only for information. The two states' parabolas cross 2.2 eV up, which is the classical barrier to capture without light. Any error in HSE06's gap passes into these energies. With so little relaxation the barrier can't be told from noise either. This hybrid's light, as it's calculated here, wasn't checked against measurement.", "The search can miss holes that are trapped on separate anions, and the hybrid was given a further start for them only where its notes say so, on one choice of atoms. So a state with several holes may lie lower than any here, by some tenths of an eV or more, which would move or add levels on the valence band's side."], "on DD-RSH-CAM": ["Our DFT code then relaxed the perfect cell and eight of the defect's structures in DD-RSH-CAM, on the same lattice. The perfect cell's atoms hardly moved. The valence-band top is the perfect cell's highest level, moved by DD-RSH-CAM's step from its k-point to the true top, and the gap of 2.4 eV is DD-RSH-CAM's by our DFT code. DD-RSH-CAM's share of exact exchange falls from 100% at short range to 15% at long range, which is the inverse of the crystal's electronic permittivity, and is half way between at 0.3 Å.", "At each structure's end our DFT code searched for a lower electronic state, with the net spin free. The atoms were held in that search, so it can miss a state that is lower only once they have moved. For the states that count it found none more than 0.03 eV lower.", "With r²SCAN, VASP also relaxed the states that are stable or nearly so in a larger supercell, of 144 atoms whose images lie 12.7 Å apart, and corrected them likewise. That changed their energies by 0.00 eV at +1, +0.01 eV at 0 and +0.02 eV at −1. DD-RSH-CAM wasn't run in that cell, and its energies at those charges are given the same changes. Any other charge takes the change of the nearest one that was repeated.", "As the Fermi level rises through the gap, the defect's charge goes from +1 to 0, then −1. (+1/0) lies 1.54 eV above the valence-band top and 0.91 eV below the conduction-band bottom. (0/−1) lies 2.04 eV above the valence-band top and 0.40 eV below the conduction-band bottom.", "Counting from the valence-band top, the study from r²SCAN's energies, in HSE06's gap of 2.2 eV, has (+1/0) at 1.50 eV; (0/−1) at 2.04 eV. That puts (+1/0) 0.73 eV and (0/−1) 0.19 eV below HSE06's conduction-band bottom.", "At a charge of −1, with two unpaired electrons and 55% of the atoms' spin on two C, it has 4 C at 2.28 to 2.38 Å, where Si had 4 C at 1.89 Å. At a charge of 0, with three unpaired electrons and 67% of the atoms' spin on four C and one K, it has 4 C at 2.33 Å, where Si had 4 C at 1.89 Å. At a charge of +1, with two unpaired electrons and 61% of the atoms' spin on four C, it has 4 C at 2.34 Å, where Si had 4 C at 1.89 Å.", "The defect's own relaxation in DD-RSH-CAM gained 0.16 eV at +3, 0.08 eV at +2, 0.01 eV at +1, 0.01 eV at 0, 0.01 eV at −1, 0.01 eV at −2 and 0.00 eV at −3.", "At a charge of 0 the defect can capture a hole from the valence-band top, which frees 1.54 eV. The atoms then move, by 0.4 amu^½ Å in mass-weighted distance, and give 0.16 eV to phonons, so the emission peaks at 1.37 eV. Of that relaxation, 0.10 eV is the correction for the cell's size, mostly for the ions' polarisation beyond it. The motion and its forces are only those within the cell. They relax too little within the cell for the phonons' energy to be told from noise, but by a classical estimate the band is 0.22 eV wide at half its height at 300 K. As it came, that energy is 85 meV, for a Huang–Rhys factor of 1.9, which is only for information. The two states' parabolas cross 2.9 eV up, which is the classical barrier to capture without light. Any error in DD-RSH-CAM's gap passes into these energies. With so little relaxation the barrier can't be told from noise either. This hybrid's light, as it's calculated here, wasn't checked against measurement.", "The search can miss holes that are trapped on separate anions, and the hybrid was given a further start for them only where its notes say so, on one choice of atoms. So a state with several holes may lie lower than any here, by some tenths of an eV or more, which would move or add levels on the valence band's side."]}, "run_times": ["HSE06 single point, with a search for lower states, in our DFT code (72 atoms): 85 s on 8 vCPUs (AMD EPYC).", "HSE06 relaxation, with a search for lower states, in our DFT code (72 atoms): 34 s on 8 vCPUs (AMD EPYC).", "HSE06 band edges of the host in our DFT code (2 atoms): 5 s on 16 vCPUs (AMD EPYC).", "HSE06 relaxation, with a search for lower states, in our DFT code, 8 runs (72 atoms): 16 to 31 s each on one H200.", "DD-RSH-CAM single point, with a search for lower states, in our DFT code (72 atoms): 107 s on 8 vCPUs (AMD EPYC).", "DD-RSH-CAM relaxation, with a search for lower states, in our DFT code (72 atoms): 48 s on 8 vCPUs (AMD EPYC).", "DD-RSH-CAM band edges of the host in our DFT code (2 atoms): 7 s on 16 vCPUs (AMD EPYC).", "DD-RSH-CAM relaxation, with a search for lower states, in our DFT code, 8 runs (72 atoms): 16 to 42 s each on one H200.", "HSE06 single point, with a search for lower states, in our DFT code (72 atoms): 10 s on one H200.", "DD-RSH-CAM single point, with a search for lower states, in our DFT code (72 atoms): 13 s on one H200.", "HSE06 single point of a reference in our DFT code, 2 runs (1 to 2 atoms): 7 to 37 s each on 8 vCPUs (AMD EPYC, Intel Xeon).", "r²SCAN single point, with a search for lower states, in our DFT code, 4 runs (72 atoms): 36 to 94 s each on 8 vCPUs (AMD EPYC, Intel Xeon).", "r²SCAN single point of a reference in our DFT code, 2 runs (1 to 2 atoms): 2 to 6 s each on 8 vCPUs (AMD EPYC, Intel Xeon)."]}